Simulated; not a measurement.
{"formula": "HgCr2Se4", "space_group": "Fd-3m", "property": "orbital make-up of the electronic states", "method": {"name": "r²SCAN, with Löwdin's projections of the states", "program": "our DFT code", "known_error": "In our tests on 61 crystals, our DFT code and VASP agreed within 0.05 eV on a centre and 1 point on a share nine times in ten, but another choice of orbitals often changes a share by 10 to 60% of itself, and typically moves a centre by 0.1 eV, or by 0.3 for an early metal's d and 0.7 for a metal's p."}, "notes": ["Our DFT code projects the states on free atoms' orbitals, made orthogonal by Löwdin's method, and our own script averages over energy, so counts and shares are approximate.", "A shell's centre is the mean energy of the middle 80% of its filled states, over all its element's atoms, and its marks are the means around their 10% and 90% points. Its count includes its share of the bonds, so a formally empty shell has one too.", "Energies are from the Fermi level, and states are counted down to −17 eV. A shell may have gaps between its marks, so its centre is a mean and needn't be a level. Weight in a distant band can pull a mark far out, and the centre too.", "Densities of states are of both spins, and are converged to about 5%, except beside narrow peaks and in dips. Those at the Fermi level are averaged over about 0.1 eV, so beside a steep edge they take in its tail.", "The rest of the states lies in shells that aren't named, such as most elements' outer s, or in no orbital, as between the atoms. Most metals' empty p shells aren't projected on, so their neighbours' counts and shares take in part of that weight.", "These states are calculated without spin–orbit coupling, which would split Hg 5d and Se 4p.", "The remaining notes are on the crystal's structure and ground state.", "r²SCAN can give a metal moments that are too large, or that the real one lacks, and can choose the wrong order."], "caution": "The crystal's structure or ground state is in some doubt; see the notes after the results.", "values": {"filled_shells": {"Hg 5d": {"electrons_per_atom": 9.9, "centre_eV": -7.04, "lower_mark_eV": -7.3, "upper_mark_eV": -5.8}, "Cr 3d": {"electrons_per_atom": 4.7, "centre_eV": -2.28, "lower_mark_eV": -4.7, "upper_mark_eV": -1.2}, "Se 4p": {"electrons_per_atom": 4.7, "centre_eV": -2.92, "lower_mark_eV": -5.5, "upper_mark_eV": -1.0}}, "states_at_the_fermi_level_per_eV_per_atom": 0.002, "mean_states_per_eV_per_atom_in_ranges_from_the_fermi_level": {"−1.5 to 0 eV": 0.55, "−0.3 to 0 eV": 0.13, "0 to 0.3 eV": 0.001, "0 to 1.5 eV": 0.16}, "shares_at_the_fermi_level_percent": {"Se 4p": 89, "Cr 3d": 4, "Hg 5d": 3, "the rest": 3}, "states_at_the_fermi_level_per_eV_per_atom_of_its_element": {"Hg 5d": 0.001, "Cr 3d": 0.0, "Se 4p": 0.004}}, "structure": {"origin_choice": 2, "cell": {"a": 10.828}, "sites": [["Hg", "8a", 0.125, 0.125, 0.125], ["Cr", "16d", 0.5, 0.5, 0.5], ["Se", "32e", 0.2654, 0.2654, 0.2654]], "relaxed_in": "r²SCAN", "starting_structure": "a calculated one from the Materials Project"}, "ground_state": {"method": "r²SCAN", "program": "our DFT code", "energy_above_hull_meV_per_atom": 0, "magnetic_order": "ferromagnetic"}, "notes_on_the_results": {"notes": ["Within 1.5 eV of the Fermi level the density of states, per eV and atom and averaged over about 0.1 eV, is highest (1.54) at the lower end of that range. Unaveraged, it is under 0.002, as in a gap or a very light band, from about −0.03 to +0.28 eV.", "The remaining notes are on the crystal's structure and ground state.", "The gap depends on the magnetic order: on the k-points of the final runs in r²SCAN, an order with opposed spins at +17.2 meV per Cr has a gap of about 0.7 eV, where the given order has none.", "The ground state's bands, in r²SCAN, touch or overlap only slightly, and that functional can close a real gap."]}, "run_times": {"this_property": ["Our DFT code, r²SCAN single point with density of states (14 atoms, 6×6×6 k-mesh, 11×11×11 k-mesh for the density of states, spin-polarised): 35 s on 16 vCPUs (AMD EPYC)."]}}